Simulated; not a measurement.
{"formula": "CsAlSi3O8", "space_group": "P-1", "property": "band gap", "method": {"name": "HSE06, without phonons or spin–orbit coupling, but for the values that name the coupling", "program": "dft"}, "notes": ["HSE06's band edges were sought on its k-mesh, at points where the ground state's bands lie at or near their edges, and where its own levels pointed to a narrower gap. So a place that symmetry doesn't fix is usually taken from those bands, and is only rough.", "Coordinates of k are in the reciprocal axes of the conventional cell."], "structure": {"cell": {"a": 7.319, "b": 7.81, "c": 8.038, "alpha": 109.15, "beta": 105.25, "gamma": 104.8}, "sites": [["Cs", "2i", 0.1609, 0.3053, 0.3015], ["Al", "2i", 0.2161, 0.8125, 0.2078], ["Si", "2i", 0.2319, 0.206, 0.8218], ["Si", "2i", 0.3385, 0.6126, 0.8609], ["Si", "2i", 0.3485, 0.8545, 0.6182], ["O", "2i", 0.0182, 0.1578, 0.8471], ["O", "2i", 0.2186, 0.6512, -0.0006], ["O", "2i", 0.236, 0.0093, 0.6734], ["O", "2i", 0.2598, 0.7368, 0.3909], ["O", "2i", 0.2767, 0.3767, 0.7452], ["O", "2i", 0.2764, 0.6897, 0.6975], ["O", "2i", 0.4085, 0.0396, 0.2859], ["O", "2i", 0.4142, 0.2855, 0.0288]], "relaxed_in": "r²SCAN", "starting_structure": "a guess, made by putting other elements into another crystal's structure, and relaxing or resizing it with learned potentials"}, "values": {"band_gap_eV": 6.86, "gap_type": "indirect", "valence_top_at": "near k = (−0.56, 0.3, 0.34)", "conduction_bottom_at": "Γ", "least_direct_gap_eV": 6.93, "least_direct_gap_at": "Γ", "band_gap_with_spin_orbit_eV": 6.86}, "ground_state": {"method": "r²SCAN", "program": "dft", "energy_above_hull_meV_per_atom": 1, "band_gap_eV": 5.74, "magnetic_order": "none"}, "notes_on_the_results": {"notes": ["Spin–orbit coupling doesn't change the gap in r²SCAN on this structure, and so is taken not to change HSE06's."], "on_the_method": {"known_error": "In our tests on 19 crystals other than halides to which it gave over 6 eV, HSE06 missed the measured gap, mostly an edge of absorption, by 0.65 eV on average, and was usually too narrow."}}, "run_times": {"this_property": ["HSE06 single point with band energies (26 atoms, 18 k-points, bands at 7 k-points): 19 s on 16 vCPUs (AMD EPYC).", "r²SCAN+SOC single point with band energies (26 atoms, 36 k-points, with a search for the band edges over many further k-points): 25 s on 16 vCPUs (AMD EPYC).", "Together these used 12 vCPU-minutes.", "Of these, the runs added for a study of the band edges with spin–orbit coupling (methods run: r²SCAN+SOC) used 6.7 vCPU-minutes.", "A calculation may also rest on runs that weren't added for it."]}}